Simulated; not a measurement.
{"formula": "Bi4Al7CrO18", "space_group": "P2", "property": "refractive index and optical absorption", "method": {"name": "r²SCAN+U by independent particles, moved to HSE06's gap, without excitons, local fields, phonons or spin–orbit coupling", "program": "dft", "known_error": "We have no test on magnets, and in our tests on 54 other crystals with direct gaps over 1.2 eV, it missed the refractive index measured below the gap by 3% on average."}, "notes": ["In a magnet one shift for all transitions is crude, and those within an ion's own shell, which colour many such crystals, are missing. If p, d or f levels of Bi form a band edge, spin–orbit coupling mixes them, which can brighten a weak or forbidden transition, though not one that parity forbids, and can shrink the spread between polarisations.", "Spin–orbit coupling, which is left out, narrows the band gap by an estimated 0.16 eV, and may move the onsets by as much.", "The onsets share the error of HSE06's gap. In our tests on 44 magnetic insulators of 3d metals, HSE06 missed the measured gap, mostly an edge of absorption, by 0.7 eV on average, and was usually too wide.", "Coordinates of k are in the reciprocal axes of the conventional cell.", "The remaining notes are on the crystal's structure and ground state.", "In our tests on oxides, the gap in r²SCAN with a U missed measured ones by 0.5 eV on average, and was about as often too wide as too narrow.", "With spin–orbit coupling a gap in r²SCAN+U is usually too narrow, so it needn't be nearer the real one than the gap without.", "r²SCAN+U can choose the wrong magnetic order, or give one to a crystal that really has none."], "caution": "The crystal's structure or ground state is in some doubt; see the notes after the results.", "structure": {"cell": {"a": 7.76, "b": 5.742, "c": 8.148, "beta": 90.08}, "sites": [["Bi", "2e", 0.1703, 0.0003, 0.6687], ["Bi", "2e", 0.327, 0, 0.1669], ["Al", "1a", 0, 0.2636, 0], ["Al", "1a", 0, 0.7408, 0], ["Al", "1d", 0.5, 0.7408, 0.5], ["Al", "2e", 0.1464, 0.5033, 0.3379], ["Al", "2e", 0.3505, 0.5044, 0.8403], ["Cr", "1d", 0.5, 0.2599, 0.5], ["O", "1b", 0, 0.5021, 0.5], ["O", "1c", 0.5, 0.5098, 0], ["O", "2e", 0.1237, 0.7512, 0.2059], ["O", "2e", 0.1265, 0.2537, 0.2068], ["O", "2e", 0.1375, 0.5023, 0.9149], ["O", "2e", 0.1417, 0.0021, 0.933], ["O", "2e", 0.3539, 0.9923, 0.4315], ["O", "2e", 0.3596, 0.5125, 0.4108], ["O", "2e", 0.3708, 0.2518, 0.7133], ["O", "2e", 0.3719, 0.7504, 0.7072]], "relaxed_in": "r²SCAN+U (U = 1 eV on Cr)", "starting_structure": "a calculated one from the Materials Project"}, "values": {"refractive_index_at_long_wavelengths": 1.97, "electronic_permittivity": 3.87, "refractive_index_at_589_nm": 2.01, "refractive_index_at_589_nm_by_polarisation": {"along b": 1.99, "nearly perpendicular to the ab plane": 2.01, "at 7° from a": 2.02}, "birefringence_at_long_wavelengths": 0.027, "birefringence_at_589_nm": 0.027, "abbe_number": 33, "onset_of_direct_absorption_at_1_per_μm_eV": 4.59, "onset_above_band_gap_eV": 0.98, "onset_of_direct_absorption_at_10_per_μm_eV": 5.5, "direct_absorption_at_589_nm_per_μm": 0, "efficiency_of_an_ideal_solar_cell_0.5_μm_thick_by_direct_absorption_percent": 0.1}, "ground_state": {"method": "r²SCAN+U", "program": "dft", "energy_above_hull_meV_per_atom": 0, "magnetic_order": "ferromagnetic", "kind_of_order_is_decided_in_this_method": false}, "notes_on_the_results": {"notes": ["Every transition is moved up by 1.06 eV, which makes the least direct gap 3.68 eV, as in HSE06. The band gap in HSE06 is 3.62 eV, and without phonons nothing is absorbed between the two.", "The transition across r²SCAN+U's least direct gap, at the zone-boundary point k = (0, 0.5, 0), is weak: its Kane energy 2|p|²/m is 0.10 eV, as a mean over polarisations. That is summed over the 2 transitions within about 0.03 eV of the lowest. The first transition at that point whose mean Kane energy is 1 eV or more lies 1.50 eV higher.", "Direct absorption that is under 1 per μm, but can still matter in a thick piece, begins at the least direct gap of 3.68 eV.", "Some polarisation reaches 1 per μm at 4.49 eV, and at 4.67 eV all of them do, a spread of 0.18 eV. The first polarisation lies at 15° from a and the last at 40° from c, 65° apart.", "Up to 11 eV, the mean ε₂, smoothed by 0.1 eV, has a peak of 5.7 at 7.4 eV.", "The remaining notes are on the crystal's structure and ground state.", "The magnetic order is undecided, since the lowest states are too close to rank with confidence.", "The gap depends on the order: in r²SCAN+U and on the same k-points, another state, with opposed spins and no net moment, has a gap that is 0.09 eV wider."]}, "run_times": {"this_property": ["HSE06 single point with band energies (30 atoms, 24 k-points, bands at 5 k-points, spin-polarised): 88 s on 16 vCPUs (AMD EPYC).", "r²SCAN+U single point with independent-particle optics (30 atoms, 128 k-points, 190 bands, k·p interpolation between the k-points, spin-polarised): 3.5 min on 16 vCPUs (AMD EPYC).", "r²SCAN+U single point with independent-particle optics (30 atoms, 128 k-points, 1 k-point for the optics, 50 empty bands, spin-polarised): 90 s on 16 vCPUs (AMD EPYC).", "Together these used 1.7 vCPU-hours."]}}